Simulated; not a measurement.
{"formula": "Rb2Cd3ZnF12", "space_group": "R-3m", "property": "plasma frequency and Fermi velocity", "method": {"name": "r²SCAN", "program": "The DFT code and BoltzTraP2 26.3.1", "known_error": "In our tests on 28 metals, its plasma frequencies missed the measured ones by 13% in the median and were mostly too high, most of all in the magnets Fe and FeSn, at 1.7 and 2.6 times the measured."}, "notes": ["BoltzTraP2 interpolated the bands from 189 irreducible k-points. The sums over the Fermi surface are at 300 K, without spin–orbit coupling. The plasma frequency is Drude's, unscreened. All electrons are taken to have one mean free path λ, which isn't calculated. Correlations that make electrons heavier are left out.", "These are the figures of the magnetic order that is given, and can change much with that order.", "The remaining notes are on the crystal's structure and ground state.", "Without a U, r²SCAN can turn an insulating oxide or halide with moments into a metal.", "r²SCAN can give a metal moments that are too large, or that the real one lacks, and can choose the wrong order."], "caution": "The crystal's structure or ground state is in some doubt; see the notes after the results.", "structure": {"cell": {"a": 7.745, "c": 18.785}, "sites": [["Rb", "6c", 0, 0, 0.3407], ["Cd", "9d", 0.5, 0, 0.5], ["Zn", "3a", 0, 0, 0], ["F", "18h", 0.1199, 0.8801, 0.9436], ["F", "18h", 0.1295, 0.8705, 0.2065]], "relaxed_in": "r²SCAN", "starting_structure": "a calculated one from the Alexandria database"}, "values": {"plasma_frequency_eV": 1.44, "rms_fermi_velocity_1e5_m_per_s": 2.49, "resistivity_times_mean_free_path_1e-16_ohm_m2": 63.4, "lowest_plasma_frequency_eV": 1.44, "highest_plasma_frequency_eV": 1.45, "resistivity_times_mean_free_path_along_best_axis_1e-16_ohm_m2": 60.8, "resistivity_times_mean_free_path_along_worst_axis_1e-16_ohm_m2": 69.3, "spin_polarisation_of_current_percent": -100}, "ground_state": {"method": "r²SCAN", "program": "dft", "energy_above_hull_meV_per_atom": 67, "magnetic_order": "ferromagnetic"}, "notes_on_the_results": {"notes": ["The plasma frequency is 1.44 eV in the ab plane and 1.45 along c, with a root mean square of 1.44.", "The resistivity times λ is 60.8 × 10⁻¹⁶ Ω m² in the ab plane and 69.3 along c, with a harmonic mean of 63.4.", "The mean plasma frequency is 0.04 eV for the majority spin and 1.44 eV for the minority spin, which add in squares. In these sums the two spins have 0.00 and 0.23 states per eV and atom. With one relaxation time, the current's spin polarisation is 100%, in favour of the minority spin.", "The remaining notes are on the crystal's structure and ground state.", "The Zn ions lie on a symmetry axis and, by a rough count from the net moment, may have their d level partly filled. Uniform strains that split it led to no clearly lower state, but no run started from a Jahn–Teller distortion that alternates from ion to ion. So r²SCAN could have missed a gap that needs such a distortion, or an order of the orbitals or charges.", "The ground state's Fermi level lies about 0.5 eV below a gap of about 4.4 eV, with 2 holes between them for every 18 atoms."]}, "run_times": {"this_property": ["r²SCAN single point with band energies, 5 runs (18 atoms, 8×8×8 k-mesh, spin-polarised): from 34 s (bands at 32 k-points) to 75 s (bands at 320 k-points) on 16 vCPUs (Intel Xeon), summing to 4.8 min.", "BoltzTraP2, band interpolation and Boltzmann transport, 3 runs (18 atoms, 8 bands): from 4 s (85 irreducible k-points) to 6 s (189 irreducible k-points) on 4 vCPUs (AMD EPYC), summing to 15 s.", "Together these used 78 vCPU-minutes."]}}